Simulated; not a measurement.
{"formula": "ZnInGaO4", "space_group": "R3m", "property": "point defect", "of": {"defect": "F on O's site", "site": ["O", "3a", 0, 0, 0.3553]}, "method": {"name": "HSE06 supercell at one k-point, with the atoms relaxed from where r²SCAN left them after a search in PBEsol, and corrected for its size, with r²SCAN's changes of energy in a larger supercell of 175 atoms", "program": "VASP 6.6.1, with our DFT code for the band gap and the permittivities, and pydefect 0.10.1 for the correction", "known_error": "Twenty donors' levels were 0.13 eV from measured ones on average, but the eight deeper than 0.1 eV were 0.3 off and the worst 1.2; those tests had no larger supercell and no relaxation in the hybrid."}, "notes": ["A DX centre isn't ruled out, since the search has missed that deep state of charge −1 in other such donors. Only the nearest neighbours are listed, so longer bonds may be left out. An element's sites are numbered in the order in which the structure lists them.", "The remaining notes are on the crystal's structure and ground state.", "The gap of an oxide of Zn, Cd, In or tetravalent Sn in r²SCAN is often half the real one."], "caution": "Some of these results are doubtful; see the notes after them.", "values": {"host_band_gap_eV": 3.03, "stable_charges": [1, 0], "further_charges_may_be_stable": true, "transition_levels": [{"charges": "+1/0", "above_valence_band_eV": 3.0, "below_conduction_band_eV": 0.03, "kind": "shallow donor"}]}, "structure": {"cell": {"a": 3.311, "c": 25.764}, "sites": [["Zn", "3a", 0, 0, 0], ["In", "3a", 0, 0, 0.2157], ["Ga", "3a", 0, 0, 0.4316], ["O", "3a", 0, 0, 0.0977], ["O", "3a", 0, 0, 0.3553], ["O", "3a", 0, 0, 0.5074], ["O", "3a", 0, 0, 0.9235]], "relaxed_in": "r²SCAN", "starting_structure": "a calculated one from the Materials Project"}, "ground_state": {"method": "r²SCAN", "program": "our DFT code", "energy_above_hull_meV_per_atom": 22, "magnetic_order": "none"}, "notes_on_the_results": {"notes": ["Charges from +1 to −1 were calculated, in a supercell of 63 atoms whose images lie 9.9 Å apart. There, at one mean-value k-point, away from Γ, VASP relaxed 24 defect structures with PBEsol, and then, with r²SCAN, the best at each charge that the defect held. A relaxation stops, often at its first step in the second functional, once it is predicted to gain under 4 meV more in the first or 8 meV in the second, and that gain is counted. One that runs out of steps may have up to 50 meV left. The size correction (after Kumagai and Oba) uses a static permittivity of 9.4 to 13.0 by axis. Each of three sites of O had its own search through the charges. The numbers here are for the site O2, on which the defect costs least in r²SCAN, to within 0.05 eV, at a charge of +1. Of the four sites that O has, only three were calculated.", "VASP then relaxed the perfect cell and two of the defect's structures in HSE06, on the same lattice. The perfect cell's atoms moved by up to 0.02 Å, which gained 0.02 eV, and the defect's structures were given the same moves beforehand. The valence-band top is the perfect cell's highest level, moved by r²SCAN's step from its k-point to the true top. The gap of 3.03 eV is HSE06's by our DFT code on r²SCAN's structure, plus the 0.02 eV by which relaxing widened it at the cell's k-point.", "With r²SCAN, VASP also relaxed the states that are stable or nearly so in a larger supercell, of 175 atoms whose images lie 12.8 Å apart, and corrected them likewise. That changed their energies by −0.02 eV at +1. HSE06 wasn't run in that cell, and its energies at those charges are given the same changes.", "As the Fermi level rises through the gap, the defect's charge goes from +1 to 0. (+1/0) is shallow: no deeper state of its electron was found, and a hydrogen-like model with a calculated band mass of 0.23 free-electron masses binds it by roughly 0.029 eV. No negative state was found to be stable in the gap.", "Counting from the valence-band top, the study from r²SCAN's energies, in HSE06's gap of 3.01 eV on r²SCAN's structure, has (+1/0) shallow, about 0.029 eV from the conduction-band bottom by a hydrogen-like model.", "At a charge of +1, it has 3 Zn at 2.14 Å and 1 Ga at 2.27 Å, where O had 1 Ga at 1.97 Å and 3 Zn at 2.00 Å.", "In HSE06 some of the charge is in a band at a charge of 0, so that state is left out.", "The defect's own relaxation in HSE06 gained 0.02 eV at +1.", "The levels on the other sites are only for information, and are from r²SCAN's energies in the first supercell, counted from HSE06's valence-band top. On O4 it costs 0.18 eV more in mid-gap, and has (+1/0) shallow, about 0.029 eV from the conduction-band bottom by a hydrogen-like model. On O1 it costs 0.80 eV more in mid-gap, and has (+1/0) shallow, about 0.029 eV from the conduction-band bottom by a hydrogen-like model.", "These further numbers aren't settled. A state at a charge of 0 isn't counted, since some of the charge is in a band. If it is counted, then by HSE06's own states, at +1 and 0, (+1/0) lies 0.56 eV inside the conduction band. The energy of so spread an electron depends on the cell. At its one k-point, the perfect crystal's lowest empty level lies 0.98 eV above the conduction-band bottom, and the electron gains up to 0.18 eV by exchange with itself.", "A shallow level's depth isn't the hybrid's own, since the model takes its mass and permittivity from the study in r²SCAN. HSE06 often makes so wide a gap too narrow, by a few tenths of an eV or, in the widest, by over 2 eV, so levels may lie further from one edge or both than is given, and one just inside the true gap may be missed."]}, "run_times": {"this_property": ["Our DFT code, r²SCAN single point (7 atoms, 121 k-points): 4 s on 4 vCPUs (AMD EPYC).", "Our DFT code, HSE06 single point with band energies (7 atoms, 121 k-points, bands at 3 k-points): 31 s on 16 vCPUs (AMD EPYC).", "Our DFT code, r²SCAN single point with band energies (7 atoms, 432 k-points, bands at 4 k-points): 5 s on 4 vCPUs (AMD EPYC).", "Our DFT code, r²SCAN DFPT Γ-point phonons, permittivity and Born charges with their ground state (7 atoms, 256 k-points, 256-point k-mesh for the density and further k-points of its own for the field's response): 15 s on 16 vCPUs (AMD EPYC).", "pydefect, finite-size charge corrections, 23 runs: 1 to 3 s each on 4 vCPUs (AMD EPYC), summing to 48 s.", "Its runs, timed or not, include those on the perfect crystal, and the semilocal search for the defect's structures."]}}